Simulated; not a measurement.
{"formula": "PtAl", "space_group": "P2_13", "property": "cell", "units": {"volume": "Å³ per atom", "a": "Å"}, "notes": ["A calculated cell leaves out zero-point and thermal expansion, unless its method names them.", "The starting structure is a calculated one from the Materials Project, with 8 atoms in the primitive cell.", "A method without structure_from relaxed the crystal itself. Its time sums all of its runs on this crystal, with any search of magnetic orders. A method with structure_from starts from that ground state, whose runs its time leaves out, and so does one with relaxed_again_from, which then relaxes the crystal by its own method. Runs on elements and free atoms, which many crystals share, are mostly left out too. Machines differ, so like runs' times can differ severalfold. K-points are counted before symmetry."], "calculated": {"learned potentials": [{"method": "MACE-MPA-0 (a learned potential that was trained on PBE), at its own relaxed structure and not DFT's", "program": "UPET 0.3.1; MACE 0.3.16; ASE 3.30", "calculation": "a look by learned potentials", "values": {"volume": 14.66}, "vCPU_hours": 0.32, "longest_run": "The learned potentials MACE-MPA-0, PET-MAD, PET-OMat and PET-OMATPES, relaxation in each (24 atoms): 39 s on 4 vCPUs (AMD EPYC)", "time_is_shared_with": ["PET-MAD", "PET-OMATPES", "PET-OMat"]}, {"method": "PET-MAD (a learned potential that was trained on r²SCAN), at its own relaxed structure and not DFT's", "program": "UPET 0.3.1; MACE 0.3.16; ASE 3.30", "calculation": "a look by learned potentials", "values": {"volume": 14.54}, "vCPU_hours": 0.32, "longest_run": "The learned potentials MACE-MPA-0, PET-MAD, PET-OMat and PET-OMATPES, relaxation in each (24 atoms): 39 s on 4 vCPUs (AMD EPYC)", "time_is_shared_with": ["PET-OMATPES", "PET-OMat", "MACE-MPA-0"]}, {"method": "PET-OMat (a learned potential that was trained on PBE), at its own relaxed structure and not DFT's", "program": "UPET 0.3.1; MACE 0.3.16; ASE 3.30", "calculation": "a look by learned potentials", "values": {"volume": 14.83}, "vCPU_hours": 0.32, "longest_run": "The learned potentials MACE-MPA-0, PET-MAD, PET-OMat and PET-OMATPES, relaxation in each (24 atoms): 39 s on 4 vCPUs (AMD EPYC)", "time_is_shared_with": ["PET-MAD", "PET-OMATPES", "MACE-MPA-0"]}, {"method": "PET-OMATPES (a learned potential that was trained on r²SCAN), at its own relaxed structure and not DFT's", "program": "UPET 0.3.1; MACE 0.3.16; ASE 3.30", "calculation": "a look by learned potentials", "values": {"volume": 14.5}, "vCPU_hours": 0.32, "longest_run": "The learned potentials MACE-MPA-0, PET-MAD, PET-OMat and PET-OMATPES, relaxation in each (24 atoms): 39 s on 4 vCPUs (AMD EPYC)", "time_is_shared_with": ["PET-MAD", "PET-OMat", "MACE-MPA-0"]}], "the local density approximation": [{"method": "LDA", "program": "our DFT code", "values": {"volume": 14.12, "a": 4.834}, "vCPU_hours": 0.074, "longest_run": "Our DFT code, LDA single point with band energies (8 atoms, 432 k-points, bands at 121 k-points): 18 s on 4 vCPUs (Intel Xeon)"}], "GGAs": [{"method": "AM05", "program": "VASP 6.6.1", "values": {"volume": 14.36, "a": 4.862}}, {"method": "BLYP", "program": "our DFT code", "values": {"volume": 15.49, "a": 4.986}, "vCPU_hours": 0.077, "longest_run": "Our DFT code, BLYP single point with band energies (8 atoms, 432 k-points, bands at 139 k-points): 19 s on 4 vCPUs (Intel Xeon)"}, {"method": "PBE", "program": "VASP 6.6.1", "values": {"volume": 14.84, "a": 4.915}}, {"method": "PBE", "program": "our DFT code", "values": {"volume": 14.85, "a": 4.916}, "vCPU_hours": 0.087, "longest_run": "Our DFT code, PBE single point with band energies (8 atoms, 432 k-points, bands at 121 k-points): 19 s on 4 vCPUs (Intel Xeon)"}, {"method": "PBEsol", "program": "our DFT code", "values": {"volume": 14.43, "a": 4.869}, "vCPU_hours": 0.073, "longest_run": "Our DFT code, PBEsol single point with band energies (8 atoms, 432 k-points, bands at 121 k-points): 17 s on 4 vCPUs (Intel Xeon)"}, {"method": "PBEsol", "program": "VASP 6.6.1", "values": {"volume": 14.42, "a": 4.868}}, {"method": "revPBE", "program": "our DFT code", "values": {"volume": 15.04, "a": 4.937}, "vCPU_hours": 0.083, "longest_run": "Our DFT code, revPBE single point with band energies (8 atoms, 432 k-points, bands at 139 k-points): 20 s on 4 vCPUs (Intel Xeon)"}, {"method": "RPBE", "program": "our DFT code", "values": {"volume": 15.11, "a": 4.944}, "vCPU_hours": 0.082, "longest_run": "Our DFT code, RPBE single point with band energies (8 atoms, 432 k-points, bands at 139 k-points): 19 s on 4 vCPUs (Intel Xeon)"}], "GGAs with dispersion forces": [{"method": "BEEF-vdW", "program": "VASP 6.6.1", "values": {"volume": 14.98, "a": 4.93}}, {"method": "optB86b-vdW", "program": "VASP 6.6.1", "values": {"volume": 14.65, "a": 4.893}}, {"method": "optB88-vdW", "program": "VASP 6.6.1", "values": {"volume": 14.86, "a": 4.917}}, {"method": "PBE+D3", "program": "our DFT code", "values": {"volume": 14.36, "a": 4.862}, "vCPU_hours": 0.083, "longest_run": "Our DFT code, PBE+D3 relaxation (8 atoms, 432 k-points, 5 steps): 18 s on 4 vCPUs (Intel Xeon)"}, {"method": "rev-vdW-DF2", "program": "VASP 6.6.1", "values": {"volume": 14.67, "a": 4.896}}, {"method": "revPBE+D3", "program": "our DFT code", "values": {"volume": 14.11, "a": 4.833}, "vCPU_hours": 0.08, "longest_run": "Our DFT code, revPBE+D3 single point with band energies (8 atoms, 432 k-points, bands at 121 k-points): 18 s on 4 vCPUs (Intel Xeon)"}, {"method": "rVV10", "program": "VASP 6.6.1", "values": {"volume": 15.2, "a": 4.954}}, {"method": "vdW-DF-cx", "program": "VASP 6.6.1", "values": {"volume": 14.52, "a": 4.88}}, {"method": "vdW-DF2", "program": "VASP 6.6.1", "values": {"volume": 15.96, "a": 5.036}}, {"method": "vdW-DF3-opt2", "program": "VASP 6.6.1", "values": {"volume": 14.63, "a": 4.891}}], "meta-GGAs": [{"method": "LAK", "program": "VASP 6.6.1", "values": {"volume": 14.75, "a": 4.905}}, {"method": "MS2", "program": "VASP 6.6.1", "values": {"volume": 14.37, "a": 4.862}}, {"method": "OFR2", "program": "VASP 6.6.1", "values": {"volume": 14.41, "a": 4.867}}, {"method": "revTPSS", "program": "VASP 6.6.1", "values": {"volume": 14.42, "a": 4.868}}, {"method": "r²SCAN", "program": "our DFT code", "values": {"volume": 14.52, "a": 4.879}, "vCPU_hours": 0.08, "longest_run": "Our DFT code, r²SCAN single point with band energies (8 atoms, 432 k-points, bands at 121 k-points): 16 s on 4 vCPUs (AMD EPYC)"}, {"method": "r²SCAN", "program": "VASP 6.6.1", "values": {"volume": 14.49, "a": 4.875}}, {"method": "r²SCAN", "program": "ABINIT 10.8.3", "values": {"volume": 14.56, "a": 4.884}}, {"method": "r²SCAN+D3", "program": "our DFT code", "values": {"volume": 14.3, "a": 4.855}, "vCPU_hours": 0.091, "longest_run": "Our DFT code, r²SCAN+D3 single point with band energies (8 atoms, 432 k-points, bands at 121 k-points): 22 s on 4 vCPUs (Intel Xeon)"}, {"method": "r²SCAN+D4", "program": "our DFT code", "values": {"volume": 14.39, "a": 4.865}, "vCPU_hours": 0.089, "longest_run": "Our DFT code, r²SCAN+D4 single point with band energies (8 atoms, 432 k-points, bands at 121 k-points): 19 s on 4 vCPUs (Intel Xeon)"}, {"method": "r²SCAN+rVV10", "program": "our DFT code", "values": {"volume": 14.41, "a": 4.866}, "vCPU_hours": 0.11, "longest_run": "Our DFT code, r²SCAN+rVV10 single point with band energies (8 atoms, 432 k-points, bands at 121 k-points): 18 s on 4 vCPUs (Intel Xeon)"}, {"method": "r²SCAN-L", "program": "VASP 6.6.1", "values": {"volume": 14.71, "a": 4.9}}, {"method": "SCAN", "program": "VASP 6.6.1", "values": {"volume": 14.18, "a": 4.841}}], "hybrid functionals": [{"method": "B3LYP", "program": "our DFT code", "values": {"volume": 14.98, "a": 4.93}, "vCPU_hours": 1.2, "longest_run": "Our DFT code, B3LYP single point (8 atoms, 5×5×5 k-mesh, spin-polarised): 2.5 min on 16 vCPUs (AMD EPYC)"}, {"method": "HSE06", "program": "our DFT code", "values": {"volume": 14.46, "a": 4.872}, "vCPU_hours": 0.54, "longest_run": "Our DFT code, HSE06 relaxation (8 atoms, 5×5×5 k-mesh, 5 steps): 43 s on 16 vCPUs (AMD EPYC)"}, {"method": "HSE06", "program": "VASP 6.6.1", "values": {"volume": 14.44, "a": 4.87}}, {"method": "HSE06+D3", "program": "our DFT code", "values": {"volume": 13.87, "a": 4.805}, "vCPU_hours": 1.3, "longest_run": "Our DFT code, HSE06+D3 single point (8 atoms, 5×5×5 k-mesh, spin-polarised): 2.3 min on 16 vCPUs (Intel Xeon)"}, {"method": "HSEsol", "program": "our DFT code", "values": {"volume": 14.21, "a": 4.844}, "vCPU_hours": 0.91, "longest_run": "Our DFT code, HSEsol single point (8 atoms, 5×5×5 k-mesh, spin-polarised): 84 s on 16 vCPUs (AMD EPYC)"}, {"method": "PBE0", "program": "our DFT code", "values": {"volume": 14.46, "a": 4.872}, "vCPU_hours": 0.84, "longest_run": "Our DFT code, PBE0 single point (8 atoms, 5×5×5 k-mesh, spin-polarised): 72 s on 16 vCPUs (Intel Xeon)"}, {"method": "r²SCAN0", "program": "our DFT code", "values": {"volume": 14.26, "a": 4.85}, "vCPU_hours": 1.3, "longest_run": "Our DFT code, r²SCAN0 relaxation (8 atoms, 5×5×5 k-mesh, 5 steps): 2.4 min on 16 vCPUs (AMD EPYC)"}, {"method": "r²SCANh", "program": "our DFT code", "values": {"volume": 14.41, "a": 4.866}, "vCPU_hours": 0.8, "longest_run": "Our DFT code, r²SCANh single point (8 atoms, 5×5×5 k-mesh, spin-polarised): 88 s on 16 vCPUs (Intel Xeon)"}]}}